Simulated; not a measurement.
{"material": "P6₃/mmc NiAs(10-10) on P2₁3 CoSi(110)", "family": "joints between two conductors", "design": {"substrate": "CoSi", "film": "NiAs", "fit": 1}, "method": "One abrupt interface between two stoichiometric slabs in vacuum, at 0 K, with the film strained to the substrate. Indices are on the axes of each space group's standard setting. Each crystal was relaxed beforehand in r²SCAN+rVV10 in VASP. The learned potential PET-MAD ranked its faces and endings, and with D3 chose the arrangement, and but for magnetic metals and some other magnets set the film's thinning and inner displacements and each slab's far face, which DFT holds as they are. r²SCAN+rVV10 in our DFT code (PAW, 480 eV, dipole correction) relaxed up to 6 Å on each side of the interface, and the same atoms of each slab alone, for up to three pairs of endings. The values are those of the pair with the highest work of separation less the cost of its two cuts, which is the potential's less what the bare slabs gain in DFT.", "check_against_measurements": {"summary": "The works were compared with published values for 30 pairs. The 6 pairs of solid elements, whose values rest on estimated surface energies, were 0.27 J/m² off (root mean square), but the 24 of a metal on a carbide, nitride or boride, mostly measured as liquid drops and then raised by 28% (the median by which the solid metals' calculated surface energies exceed their liquids' measured surface tensions), were 1.3 J/m² too high on average, and their differences hardly beat predicting none (1.15 against 1.26 J/m²). The work functions of 41 faces, nearly all of elements, were 0.31 eV off, and 0.11 eV too low on average. Works between other compounds, and the distance, are unchecked. About a fifth of the library was added after this comparison: most of its magnets, ordered alloys and semimetals, every crystal of over 24 atoms, and those with Pr, Nd or a noble gas.", "properties": {"work of separation": {"bar": "missed, with an error in a change of 1.18 J/m², against a bar of 0.45 and 1.44 for predicting no change", "least_change_taken_as_resolved": "1.45 J/m²"}, "contact potential": {"bar": "missed, with an error in a change of 0.41 eV, against a bar of 0.30 and 0.82 for predicting no change", "least_change_taken_as_resolved": "0.45 eV"}}}, "warnings": ["Nothing tests how far the two crystals would react in time, or whether this interface could be grown. Other faces, endings or oxygen contents can give very different values."], "substrate": {"formula": "CoSi", "space_group": "P2_13", "lattice_lengths_A": [4.376, 4.376, 4.376], "face": "(110)", "cells_in_the_ending": 1, "outer_planes_before_relaxing": "Si, CoSi at 0.6 Å, Co₂ at 1.4 Å, CoSi at 2.1 Å", "on_the_relaxed_bare_face": "each element's outermost atom lies at a depth of 0.0 Å for Si and 0.6 Å for Co", "bare_work_function_eV": 5.1}, "film": {"formula": "NiAs", "space_group": "P6_3/mmc", "lattice_lengths_A": [3.593, 3.593, 4.999], "face": "(10-10)", "cells_in_the_ending": 1, "outer_planes_before_relaxing": "As, Ni₂ at 1.0 Å, As at 2.1 Å", "on_the_relaxed_bare_face": "each element's outermost atom lies at a depth of 0.0 Å for As and 1.1 Å for Ni", "note": "The lattice lengths are the unstrained crystal's, and the bare levels the strained film's.", "bare_work_function_eV": 5.11}, "fit": "3 cells of NiAs(10-10) on 2 of CoSi(110), with [1-21-3] along [1-10], in 54.2 Å² and 112 atoms; the film is strained by +1.1% and −0.6% in the plane and −0.1% along its normal", "values": {"work_of_separation_J_per_m2": 2.09, "shortest_distance_across_A": 2.23, "contact_potential_eV": 0.01}, "standard_errors": {}, "definitions": {"work_of_separation_J_per_m2": "The energy to part the interface into two relaxed slabs, with the film still strained.", "shortest_distance_across_A": "The shortest distance between an atom of the substrate and one of the film.", "contact_potential_eV": "The film's work function less the substrate's, on the bare faces that join."}, "search": ["the learned potential PET-MAD, with D3's dispersion, relaxed 32 placings, and has a work of separation of 2.37 J/m² for this one", "CoSi ends, before relaxing and in one cell of its face, in Si, CoSi at 0.6 Å, Co₂ at 1.4 Å, CoSi at 2.1 Å", "NiAs ends, before relaxing and in one cell of its face, in As, Ni₂ at 1.0 Å, As at 2.1 Å"], "other_endings": [], "bonding": "shortest distance across 2.23 Å (As–Co, the film's atom first); contacts within 1.17 times their covalent radii and 0.7 Å of both atoms' shortest: As–Co 9.2 per nm² at 2.23–2.69 Å, Ni–Si 9.2 per nm² at 2.25–2.56 Å, As–Si 7.4 per nm² at 2.40–2.65 Å, Ni–Co 1.8 per nm² at 2.78 Å", "structure": {"cell_A": [[0.0, 6.188, 0.0], [-8.752, 0.0, 0.0], [0.0, 0.0, 38.4]], "symbols": "Si Co Si Co Co Co Si Si Si Co Si Co Co Co Si Si Si Co Si Co Co Co Si Si Si Co Si Co Co Co Si Si Si Co Si Co Co Co Si Si Si Co Si Co Co Co Si Si Si Co Si Co Co Co Si Si Si Co Si Co Co Co Si Si As Ni Ni As As Ni Ni As As Ni Ni As As Ni Ni As As Ni Ni As As Ni Ni As As Ni Ni As As Ni Ni As As Ni Ni As As Ni Ni As As Ni Ni As As Ni Ni As", "substrate_atoms": 64, "positions_from_the_learned_potential_A": [[-1.73, 6.06, 7.15], [-3.89, 5.53, 7.72], [-2.64, 3.65, 7.71], [-0.49, 3.16, 8.37], [-2.63, 1.53, 8.54], [-1.72, 5.31, 9.28], [-0.4, 1.01, 9.04], [-3.97, 4.65, 9.8], [-1.78, 3.07, 10.16], [-3.91, 2.43, 10.76], [-2.6, 0.59, 10.73], [-0.47, 0.0, 11.4], [-2.65, 4.64, 11.65], [-1.72, 2.2, 12.29], [-0.41, 4.06, 12.28], [-3.97, 1.55, 12.85], [-1.78, 0.0, 13.24], [-3.92, 5.54, 13.82], [-2.6, 3.67, 13.82], [-0.46, 3.09, 14.45], [-2.66, 1.55, 14.7], [-1.75, 5.3, 15.33], [-0.42, 0.96, 15.34], [-3.95, 4.67, 15.94], [-1.77, 3.13, 16.3], [-3.91, 2.45, 16.88], [-2.59, 0.57, 16.98], [-0.46, 6.15, 17.46], [-2.7, 4.64, 17.78], [-1.69, 2.21, 18.35], [-0.54, 4.16, 18.56], [-3.91, 1.82, 19.07], [-6.1, 6.06, 7.15], [-8.27, 5.53, 7.72], [-7.01, 3.65, 7.71], [-4.86, 3.16, 8.37], [-7.01, 1.53, 8.54], [-6.1, 5.31, 9.28], [-4.78, 1.01, 9.04], [-8.34, 4.65, 9.8], [-6.16, 3.07, 10.16], [-8.29, 2.43, 10.76], [-6.97, 0.59, 10.73], [-4.84, 0.0, 11.4], [-7.03, 4.64, 11.65], [-6.1, 2.2, 12.29], [-4.79, 4.06, 12.28], [-8.34, 1.55, 12.85], [-6.15, 0.0, 13.24], [-8.28, 5.53, 13.82], [-6.97, 3.67, 13.83], [-4.84, 3.09, 14.48], [-7.02, 1.54, 14.71], [-6.08, 5.3, 15.38], [-4.77, 0.96, 15.39], [-8.36, 4.64, 15.93], [-6.19, 3.08, 16.3], [-8.3, 2.41, 16.85], [-6.92, 0.55, 16.95], [-4.8, 0.05, 17.68], [-7.08, 4.6, 17.77], [-6.13, 2.24, 18.42], [-4.85, 4.05, 18.3], [-8.2, 1.28, 18.85], [-1.18, 4.46, 31.25], [-7.77, 4.49, 30.19], [-0.43, 0.3, 30.19], [-8.48, 2.4, 29.4], [-8.48, 5.49, 28.21], [-6.28, 5.49, 27.24], [-7.75, 1.37, 27.24], [-1.19, 1.37, 26.21], [-1.19, 4.46, 25.19], [-7.73, 4.5, 24.12], [-0.44, 0.36, 24.16], [-8.51, 2.47, 23.1], [-8.46, 5.55, 22.05], [-0.53, 3.5, 20.96], [-1.95, 5.51, 21.18], [-1.33, 1.38, 20.39], [-7.02, 0.33, 31.25], [-4.85, 0.37, 30.19], [-6.26, 2.36, 30.19], [-5.56, 4.46, 29.4], [-5.56, 1.36, 28.21], [-3.37, 1.36, 27.24], [-4.84, 3.43, 27.24], [-7.02, 3.43, 26.21], [-7.02, 0.33, 25.19], [-4.86, 0.33, 24.12], [-6.31, 2.4, 24.21], [-5.5, 4.36, 23.13], [-5.67, 1.46, 22.13], [-6.19, 5.51, 21.28], [-7.72, 1.48, 21.03], [-7.14, 3.77, 19.99], [-4.1, 2.39, 31.25], [-1.94, 2.43, 30.19], [-3.35, 4.42, 30.19], [-2.64, 0.33, 29.4], [-2.64, 3.43, 28.21], [-0.45, 3.42, 27.24], [-1.92, 5.5, 27.24], [-4.1, 5.49, 26.21], [-4.1, 2.4, 25.19], [-1.93, 2.4, 24.16], [-3.38, 4.45, 24.19], [-2.62, 0.29, 23.25], [-2.71, 3.46, 22.07], [-3.5, 1.35, 21.36], [-4.89, 3.28, 20.67], [-4.02, 5.54, 20.0]], "relaxed_positions_A": [[-1.73, 6.06, 7.15], [-3.89, 5.53, 7.72], [-2.64, 3.65, 7.71], [-0.49, 3.16, 8.37], [-2.63, 1.53, 8.54], [-1.72, 5.31, 9.28], [-0.4, 1.01, 9.04], [-3.97, 4.65, 9.8], [-1.78, 3.07, 10.16], [-3.91, 2.43, 10.76], [-2.6, 0.59, 10.73], [-0.47, 0.0, 11.4], [-2.65, 4.64, 11.65], [-1.72, 2.2, 12.29], [-0.41, 4.06, 12.28], [-3.97, 1.55, 12.85], [-1.78, 0.0, 13.24], [-3.92, 5.55, 13.83], [-2.61, 3.67, 13.83], [-0.46, 3.09, 14.46], [-2.66, 1.55, 14.73], [-1.75, 5.3, 15.36], [-0.42, 0.97, 15.36], [-3.95, 4.67, 15.94], [-1.78, 3.12, 16.33], [-3.91, 2.47, 16.91], [-2.58, 0.58, 16.99], [-0.46, 6.15, 17.5], [-2.71, 4.65, 17.82], [-1.7, 2.21, 18.4], [-0.54, 4.17, 18.58], [-3.92, 1.81, 19.1], [-6.1, 6.06, 7.15], [-8.27, 5.53, 7.72], [-7.01, 3.65, 7.71], [-4.86, 3.16, 8.37], [-7.01, 1.53, 8.54], [-6.1, 5.31, 9.28], [-4.78, 1.01, 9.04], [-8.34, 4.65, 9.8], [-6.16, 3.07, 10.16], [-8.29, 2.43, 10.76], [-6.97, 0.59, 10.73], [-4.84, 0.0, 11.4], [-7.03, 4.64, 11.65], [-6.1, 2.2, 12.29], [-4.79, 4.06, 12.28], [-8.34, 1.55, 12.85], [-6.15, 0.0, 13.24], [-8.29, 5.54, 13.83], [-6.98, 3.67, 13.83], [-4.84, 3.1, 14.48], [-7.02, 1.54, 14.74], [-6.09, 5.29, 15.39], [-4.78, 0.97, 15.39], [-8.36, 4.64, 15.95], [-6.19, 3.08, 16.33], [-8.31, 2.42, 16.91], [-6.92, 0.55, 16.95], [-4.79, 0.08, 17.69], [-7.09, 4.61, 17.8], [-6.13, 2.23, 18.47], [-4.87, 4.08, 18.31], [-8.17, 1.26, 18.89], [-1.18, 4.45, 31.29], [-7.76, 4.49, 30.23], [-0.42, 0.29, 30.23], [-8.47, 2.39, 29.44], [-8.47, 5.48, 28.25], [-6.28, 5.48, 27.29], [-7.75, 1.36, 27.29], [-1.18, 1.36, 26.26], [-1.18, 4.45, 25.23], [-7.71, 4.48, 24.16], [-0.42, 0.36, 24.18], [-8.52, 2.47, 23.14], [-8.44, 5.53, 22.1], [-0.52, 3.49, 20.96], [-1.93, 5.49, 21.23], [-1.3, 1.36, 20.43], [-7.01, 0.32, 31.29], [-4.85, 0.36, 30.23], [-6.25, 2.35, 30.23], [-5.55, 4.45, 29.44], [-5.55, 1.36, 28.25], [-3.36, 1.35, 27.29], [-4.83, 3.42, 27.29], [-7.01, 3.42, 26.26], [-7.01, 0.32, 25.23], [-4.84, 0.33, 24.15], [-6.3, 2.39, 24.24], [-5.5, 4.37, 23.14], [-5.66, 1.46, 22.16], [-6.19, 5.52, 21.28], [-7.72, 1.48, 21.08], [-7.13, 3.77, 20.01], [-4.09, 2.39, 31.29], [-1.93, 2.42, 30.23], [-3.34, 4.41, 30.23], [-2.63, 0.33, 29.44], [-2.64, 3.42, 28.25], [-0.44, 3.41, 27.29], [-1.91, 5.49, 27.29], [-4.09, 5.48, 26.26], [-4.09, 2.39, 25.23], [-1.93, 2.4, 24.19], [-3.38, 4.43, 24.22], [-2.61, 0.27, 23.29], [-2.69, 3.43, 22.1], [-3.47, 1.32, 21.38], [-4.9, 3.28, 20.74], [-3.99, 5.51, 20.02]], "largest_force_eV_per_A": 0.014}, "run_times": ["structure search with the learned potential PET-MAD and D3 (112 atoms): 191 s on 16 vCPUs (AMD EPYC).", "r²SCAN+rVV10 relaxation of a slab in our DFT code, 3 runs (48 to 112 atoms): 50 to 308 s each on 16 vCPUs (AMD EPYC, Intel Xeon).", "r²SCAN+rVV10 single point of a slab in our DFT code, 3 runs (48 to 112 atoms): 40 to 373 s each on 16 vCPUs (AMD EPYC, Intel Xeon)."]}